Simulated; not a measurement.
{"material": "amorphous SiO₂/largely crystalline HfO₂ with an oxide layer of Ge, at 10.9×10¹⁴ cations/cm²", "family": "thinner and thicker dipole layers between amorphous silica and largely crystalline hafnia", "design": {"dopant": "Ge", "codopant": null, "share": 50, "cations": 12}, "added_cations_1e14_per_cm2": {"Ge": 10.88}, "method": "Learned potentials made this structure. NEP89 quenched the two films, and PET-MAD relaxed them, and then, with every mass set to 25 u, melted the middle of the stack at 5000 K, held it at 3200 K for 4.5 ps, cooled it to 1400 K in 9 ps and then to 100 K, and relaxed it. r²SCAN at 500 eV (PAW, Γ point, dipole correction) then relaxed it for up to 12 steps, towards 0.12 eV/Å. Atoms tagged 0 stayed where the potentials put them, and those tagged 2 moved as one body. The undoped stacks' and crystalline oxides' values were calculated beforehand in the DFT code, with the same PAW files. A threshold shift is the vacuum step of a blank, which is the same stack with a layer of HfO₂, less this stack's. The blank's layer has as many cations as this one. What HSE06 adds to the blank is taken from a blank with eight. No cell was tested for whether bonds still join the silica to the hafnia.", "check_against_measurements": "At this dose the method failed its check. With La, Al and Y, mean shifts from the blank were 0.37 V off, where predicting no shift gives 0.29, though the three came out in the measured order. From the stack with no layer, which wasn't the check's zero, they were 0.20 V off. The measured values were interpolated or scaled from other doses, and the other elements and quantities are unchecked at this one. No measured shift was compared for Ge.", "limits": "There is no silicon channel, gate metal or fixed charge, and the layer was put at the interface by hand. The potentials have no explicit long-range electrostatics. PET-MAD's energies favour large dipoles more than r²SCAN's do, so it probably exaggerates differences between layers. The slab's free faces can set its gap. The melt's height is fixed by an assumed volume for each oxide, which the added thickness mostly repeats.", "note": "This is one small glass. Its step scatters from glass to glass by 0.6 to 1.2 V, depending on the layer, so only the mean of many is a prediction. A state's shares are as the DFT code divides it among the atoms, and another division would give other shares.", "zero_of_the_shifts": "The blank only adds HfO₂ to HfO₂, which should shift nothing, yet its vacuum step lies 0.41 ± 0.05 V from that of the stack with no layer, for an unknown cause. So the zero of these shifts is unsure by about that much, and those from the blank were mostly more negative than the measured ones. This layer's mean shift is negative from the blank and positive from the stack with no layer, so the calculation doesn't show which way it moves a threshold.", "threshold_shift_of_all_cells_V": {"mean": -0.323, "standard_error": 0.074, "cells": 127, "mean_from_the_stack_with_no_layer": 0.088}, "r2SCAN": {"vacuum_step_hafnia_less_silica_eV": -1.162, "slab_gap_eV": 3.58, "highest_filled_state_shares": {"O": 0.96, "Si": 0.0, "Hf": 0.03, "Ge": 0.01}, "lowest_empty_state_shares": {"O": 0.61, "Si": 0.02, "Hf": 0.02, "Ge": 0.34}, "threshold_shift_V": -0.552, "largest_force_left_eV_per_angstrom": 0.085, "dopants": {"Ge": {"effective_coordination_number": 4.18, "oxygen_bond_angstrom": 1.773, "share_of_its_oxygens_on_Si": 0.21, "share_of_its_oxygens_on_Hf": 0.54}}, "Si_O_Si_bridges": 43, "oxygens_on_one_Si": 11, "O_O_bonds": 0}, "structure_from_the_learned_potentials": {"cell_angstrom": [10.5, 10.5, 30.0], "elements": "O Si Si O O Si Si O O Si O O O O O O Si Si O O O O O Si O O O O O Si O O Si Si Si O O O O O Si O Si O O Si O Si O O O O O O Si Si Si O Si O Si O O O O O Si Si Si O O O O O O O Hf O O Hf Hf O Hf O Hf O O Hf O O O Hf O O Hf O Hf O O Hf O O O O Hf O O O Hf Hf O O O Hf O Hf O Hf O O O Hf O Hf O Hf O O O Hf O O Hf O O Hf O Hf O O O Hf O O O Ge O Ge O O O O O Ge Ge Ge O O O O Ge O O O Ge O Ge O O O O Ge O Ge Ge O O O O Ge", "tags": "011101101001001000001100111100000101100011010011010001100011010011011000122121121211212112122221111211222212211222212111211221121211122122112122111111111111111111111111111111111111", "positions_angstrom": [[3.617, 1.126, 7.181], [9.956, 1.658, 11.641], [7.164, 0.666, 11.192], [7.536, 0.799, 9.617], [2.63, 7.328, 5.354], [6.709, 4.755, 10.673], [3.95, 1.327, 11.189], [6.095, 4.151, 5.591], [0.344, 7.641, 15.948], [1.507, 3.139, 5.977], [9.418, 0.23, 5.808], [2.086, 8.428, 9.775], [2.141, 4.634, 5.738], [0.182, 6.115, 5.8], [3.239, 10.413, 11.456], [10.441, 2.784, 5.645], [6.279, 2.517, 5.781], [1.749, 6.162, 6.13], [7.219, 9.412, 6.66], [8.988, 1.961, 7.731], [3.51, 2.424, 12.323], [8.331, 1.567, 11.962], [2.459, 2.173, 5.08], [8.832, 9.543, 6.761], [6.788, 4.414, 12.252], [4.363, 8.171, 10.97], [8.645, 7.458, 10.831], [1.736, 8.604, 12.235], [9.32, 8.074, 6.364], [2.61, 7.685, 8.45], [4.846, 8.746, 6.121], [6.202, 2.205, 7.38], [6.778, 5.261, 6.582], [8.316, 8.359, 12.166], [9.443, 6.507, 6.736], [10.092, 1.314, 10.047], [5.246, 3.146, 14.371], [1.699, 2.822, 7.572], [9.465, 6.393, 8.368], [7.808, 2.2, 5.33], [0.635, 9.544, 13.0], [5.919, 6.152, 10.393], [3.26, 8.761, 5.897], [0.108, 5.678, 10.661], [5.09, 1.649, 5.065], [9.194, 1.832, 6.106], [3.245, 1.712, 9.746], [2.88, 8.887, 11.122], [9.324, 9.931, 8.259], [8.222, 4.938, 10.177], [3.969, 6.852, 8.763], [2.619, 8.9, 7.375], [6.53, 4.688, 8.081], [0.335, 0.534, 12.42], [8.007, 5.94, 20.07], [3.077, 2.262, 8.208], [6.088, 8.315, 7.027], [6.265, 6.781, 6.537], [9.233, 6.184, 9.972], [5.58, 1.055, 11.326], [3.602, 1.123, 5.55], [5.504, 7.31, 15.617], [8.343, 5.433, 6.237], [1.749, 6.509, 7.738], [9.704, 8.763, 12.9], [7.364, 7.581, 13.262], [5.746, 3.326, 8.458], [9.003, 0.881, 8.933], [5.134, 7.401, 9.741], [5.972, 8.356, 8.66], [3.092, 10.142, 5.047], [4.138, 3.494, 8.308], [4.536, 9.38, 20.02], [0.296, 7.837, 22.929], [0.345, 9.589, 24.884], [1.262, 2.613, 21.296], [1.711, 9.587, 23.409], [2.19, 9.603, 16.959], [4.318, 2.78, 20.944], [6.959, 2.58, 23.428], [2.701, 9.879, 19.104], [5.548, 0.835, 22.939], [10.292, 4.244, 18.02], [3.262, 0.815, 20.426], [9.551, 4.331, 24.52], [7.177, 5.3, 14.765], [8.403, 9.584, 24.949], [7.801, 2.55, 19.576], [5.021, 9.548, 17.251], [8.071, 4.33, 23.141], [9.624, 5.154, 16.247], [6.959, 6.081, 23.427], [3.146, 9.585, 24.944], [8.405, 6.084, 24.949], [1.71, 2.586, 23.406], [1.415, 5.992, 21.25], [5.668, 7.817, 20.601], [8.694, 5.808, 18.554], [8.17, 7.742, 16.117], [6.963, 9.582, 23.423], [1.456, 9.645, 21.258], [9.51, 9.435, 21.301], [5.589, 2.58, 24.9], [5.544, 4.33, 22.941], [1.709, 6.087, 23.409], [2.825, 7.837, 23.125], [4.196, 6.335, 20.672], [8.074, 7.832, 23.136], [9.549, 7.833, 24.519], [5.218, 4.559, 20.708], [2.047, 7.985, 19.574], [5.545, 7.826, 22.941], [8.404, 2.58, 24.953], [9.552, 0.834, 24.518], [5.59, 6.079, 24.9], [1.64, 1.195, 16.577], [0.294, 4.336, 22.928], [5.232, 0.835, 20.847], [7.006, 4.479, 19.633], [6.793, 2.378, 21.3], [0.347, 2.586, 24.885], [2.766, 2.613, 19.534], [1.369, 4.247, 19.501], [4.292, 4.334, 24.522], [5.589, 9.583, 24.89], [9.632, 7.264, 17.424], [1.034, 3.005, 17.177], [2.828, 0.835, 23.123], [8.613, 2.843, 17.649], [4.293, 7.833, 24.522], [9.451, 5.832, 20.968], [8.81, 0.789, 19.893], [0.137, 0.737, 20.828], [2.824, 4.339, 23.125], [0.345, 6.084, 24.886], [0.384, 7.885, 20.779], [0.299, 0.84, 22.927], [4.294, 0.833, 24.52], [9.894, 8.463, 19.046], [9.605, 3.411, 20.03], [8.076, 0.833, 23.133], [2.614, 6.056, 19.102], [3.147, 2.586, 24.936], [3.147, 6.087, 24.941], [5.859, 7.186, 18.674], [1.77, 8.478, 15.631], [0.144, 3.094, 11.976], [8.696, 1.736, 16.257], [6.74, 5.981, 21.342], [1.259, 9.736, 14.482], [2.709, 4.242, 14.667], [7.149, 0.861, 16.289], [0.756, 6.096, 18.119], [8.911, 4.537, 14.823], [0.292, 4.444, 21.03], [8.312, 9.41, 19.977], [6.079, 3.373, 10.047], [4.615, 5.804, 13.352], [2.828, 7.357, 14.735], [6.766, 9.719, 21.171], [7.102, 7.189, 14.943], [7.766, 7.639, 20.196], [6.153, 1.25, 18.961], [9.625, 5.236, 13.396], [6.427, 0.034, 17.659], [2.776, 1.555, 14.993], [5.019, 7.725, 17.274], [7.604, 9.47, 18.342], [7.43, 9.638, 11.692], [8.63, 2.825, 14.829], [3.872, 4.35, 19.076], [2.925, 5.822, 13.923], [3.168, 1.404, 17.952], [5.843, 4.614, 13.667], [0.328, 4.831, 12.17], [1.857, 5.593, 12.547], [10.13, 0.806, 16.236], [3.439, 7.032, 17.508], [1.07, 0.704, 19.089], [3.517, 2.775, 14.067]]}, "structure_after_r2SCAN": {"cell_angstrom": [10.5, 10.5, 30.0], "elements": "O Si Si O O Si Si O O Si O O O O O O Si Si O O O O O Si O O O O O Si O O Si Si Si O O O O O Si O Si O O Si O Si O O O O O O Si Si Si O Si O Si O O O O O Si Si Si O O O O O O O Hf O O Hf Hf O Hf O Hf O O Hf O O O Hf O O Hf O Hf O O Hf O O O O Hf O O O Hf Hf O O O Hf O Hf O Hf O O O Hf O Hf O Hf O O O Hf O O Hf O O Hf O Hf O O O Hf O O O Ge O Ge O O O O O Ge Ge Ge O O O O Ge O O O Ge O Ge O O O O Ge O Ge Ge O O O O Ge", "tags": "011101101001001000001100111100000101100011010011010001100011010011011000122121121211212112122221111211222212211222212111211221121211122122112122111111111111111111111111111111111111", "positions_angstrom": [[3.617, 1.126, 7.181], [9.938, 1.535, 11.645], [7.15, 0.568, 11.159], [7.519, 0.769, 9.591], [2.63, 7.328, 5.354], [6.721, 4.711, 10.655], [3.949, 1.259, 11.161], [6.095, 4.151, 5.591], [0.449, 7.157, 15.649], [1.507, 3.139, 5.977], [9.418, 0.23, 5.808], [2.082, 8.421, 9.768], [2.141, 4.634, 5.738], [0.182, 6.115, 5.8], [3.213, 10.362, 11.456], [10.441, 2.784, 5.645], [6.279, 2.517, 5.781], [1.749, 6.162, 6.13], [7.219, 9.412, 6.66], [8.988, 1.961, 7.731], [3.532, 2.372, 12.276], [8.318, 1.438, 11.949], [2.459, 2.173, 5.08], [8.832, 9.543, 6.761], [6.84, 4.279, 12.206], [4.358, 8.126, 10.972], [8.702, 7.39, 10.766], [1.705, 8.512, 12.2], [9.32, 8.074, 6.364], [2.61, 7.685, 8.45], [4.846, 8.746, 6.121], [6.202, 2.205, 7.38], [6.778, 5.261, 6.582], [8.305, 8.249, 12.093], [9.443, 6.507, 6.736], [10.083, 1.25, 10.046], [5.265, 2.899, 14.349], [1.699, 2.822, 7.572], [9.465, 6.393, 8.368], [7.808, 2.2, 5.33], [0.59, 9.412, 12.984], [5.942, 6.122, 10.382], [3.26, 8.761, 5.897], [0.14, 5.54, 10.578], [5.09, 1.649, 5.065], [9.194, 1.832, 6.106], [3.256, 1.667, 9.724], [2.874, 8.834, 11.126], [9.324, 9.931, 8.259], [8.233, 4.871, 10.15], [3.969, 6.852, 8.763], [2.619, 8.9, 7.375], [6.53, 4.688, 8.081], [0.302, 0.408, 12.432], [8.064, 5.502, 19.774], [3.077, 2.262, 8.208], [6.088, 8.315, 7.027], [6.265, 6.781, 6.537], [9.261, 6.098, 9.942], [5.573, 0.961, 11.298], [3.602, 1.123, 5.55], [5.546, 6.983, 15.384], [8.343, 5.433, 6.237], [1.749, 6.509, 7.738], [9.656, 8.645, 12.891], [7.337, 7.393, 13.099], [5.746, 3.326, 8.458], [8.99, 0.87, 8.924], [5.145, 7.376, 9.74], [5.972, 8.356, 8.66], [3.092, 10.142, 5.047], [4.138, 3.494, 8.308], [4.59, 8.949, 19.78], [0.352, 7.383, 22.637], [0.401, 9.134, 24.592], [1.324, 2.146, 21.007], [1.767, 9.133, 23.117], [2.216, 9.166, 16.807], [4.379, 2.344, 20.652], [7.016, 2.126, 23.135], [2.746, 9.439, 18.902], [5.604, 0.381, 22.647], [10.362, 3.805, 17.776], [3.3, 0.398, 20.179], [9.607, 3.877, 24.227], [7.202, 5.024, 14.67], [8.459, 9.13, 24.657], [7.865, 2.111, 19.307], [5.04, 9.156, 17.003], [8.127, 3.876, 22.848], [9.744, 4.742, 16.009], [7.016, 5.627, 23.135], [3.202, 9.131, 24.651], [8.461, 5.63, 24.657], [1.766, 2.132, 23.114], [1.476, 5.551, 20.978], [5.73, 7.381, 20.333], [8.758, 5.386, 18.265], [8.268, 7.405, 15.894], [7.019, 9.128, 23.13], [1.51, 9.212, 20.952], [9.571, 8.982, 21.014], [5.646, 2.126, 24.607], [5.6, 3.876, 22.649], [1.765, 5.633, 23.116], [2.882, 7.383, 22.833], [4.268, 5.884, 20.398], [8.13, 7.378, 22.843], [9.606, 7.379, 24.227], [5.287, 4.108, 20.411], [2.119, 7.522, 19.34], [5.601, 7.372, 22.648], [8.46, 2.126, 24.66], [9.608, 0.38, 24.226], [5.646, 5.625, 24.608], [1.627, 0.727, 16.36], [0.35, 3.882, 22.635], [5.276, 0.41, 20.571], [7.076, 4.044, 19.342], [6.846, 1.948, 21.015], [0.403, 2.132, 24.592], [2.814, 2.171, 19.242], [1.428, 3.82, 19.258], [4.349, 3.88, 24.229], [5.645, 9.129, 24.598], [9.723, 6.829, 17.156], [1.109, 2.543, 17.004], [2.884, 0.38, 22.831], [8.64, 2.464, 17.387], [4.349, 7.379, 24.229], [9.52, 5.392, 20.666], [8.857, 0.352, 19.619], [0.188, 0.298, 20.539], [2.88, 3.885, 22.833], [0.402, 5.63, 24.593], [0.431, 7.431, 20.488], [0.355, 0.386, 22.635], [4.35, 0.379, 24.227], [9.955, 8.038, 18.758], [9.661, 2.958, 19.789], [8.132, 0.379, 22.84], [2.684, 5.61, 18.842], [3.203, 2.132, 24.644], [3.203, 5.633, 24.648], [5.891, 6.775, 18.403], [1.817, 8.119, 15.445], [0.16, 2.947, 11.986], [8.661, 1.398, 15.968], [6.807, 5.537, 21.052], [1.246, 9.513, 14.47], [2.744, 4.048, 14.659], [7.144, 0.48, 16.009], [0.824, 5.661, 17.873], [8.905, 4.233, 14.615], [0.344, 4.015, 20.76], [8.359, 8.973, 19.694], [6.072, 3.337, 10.035], [4.618, 5.491, 13.183], [2.952, 7.18, 14.483], [6.834, 9.279, 20.883], [7.148, 6.909, 14.752], [7.817, 7.198, 19.904], [6.197, 0.847, 18.685], [9.559, 5.079, 13.24], [6.457, -0.372, 17.389], [2.788, 1.276, 14.835], [5.03, 7.339, 17.031], [7.642, 9.067, 18.062], [7.419, 9.524, 11.614], [8.568, 2.531, 14.577], [3.931, 3.911, 18.789], [2.967, 5.574, 13.815], [3.214, 0.932, 17.705], [5.849, 4.344, 13.598], [0.326, 4.686, 12.083], [1.875, 5.365, 12.469], [10.102, 0.492, 15.93], [3.471, 6.594, 17.224], [1.093, 0.254, 18.792], [3.524, 2.576, 14.039]]}, "run_times": ["melt and quench of 2 cells with the learned potential PET-MAD, 64 runs (180 atoms): 3,212 to 9,440 s each on 4 vCPUs (AMD EPYC, Intel Xeon).", "r²SCAN relaxation, 128 runs (180 atoms): 86 to 940 s each on 16 vCPUs (AMD EPYC, Intel Xeon).", "HSE06 single point, 4 runs (180 atoms): 495 to 1,134 s each on 16 vCPUs (AMD EPYC)."]}